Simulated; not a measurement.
{"formula": "Rh2InGa", "space_group": "P4/mmm", "property": "optical response and colour of a metal", "method": {"name": "r²SCAN", "program": "dft", "known_error": "In our tests on 21 metals, its reflectance near 633 nm missed the measured one by 4 percentage points in the median, but by 19 to 28 in copper, TiN and AuAl₂, and in an earlier test by 38 in VN."}, "notes": ["The spectrum is that of independent particles, without local fields or spin–orbit coupling. The free electrons' damping isn't calculated, but taken as 0.1 eV. The transitions between bands are smeared by 0.1 eV, and their lifetimes, which would smooth peaks and dips, are left out.", "A reflectance is a flat surface's at normal incidence, and the colour is that of its mirror reflection in daylight. They and ε are means over polarisations. The film is free-standing and has that mean ε, and the sunlight is AM1.5G. The sphere is far smaller than the wavelength, and a value for a range is a mean over photon energy.", "The lowest plasmon is taken as the first energy at which ε₁ rises through zero with an ε₂ under 2, or under 5 if that zero is sharp. The strongest peak of energy loss can lie far higher. Over 8 eV ε₁ often grazes zero, so the plasmon can be many eV wide, and another zero could have counted. Its energy hasn't been tested against measurement."], "caution": "The crystal's structure or ground state is in some doubt; see the notes after the results.", "values": {"unscreened_plasma_energy_of_free_electrons_eV": 4.89, "least_unscreened_plasma_energy_over_polarisations_eV": 4.45, "polarisation_of_plasmon_and_onset": "along c", "lowest_plasmon_eV": 17.16, "interband_onset_eV": null, "reflectance_percent": {"450 nm": 46, "550 nm": 46, "633 nm": 48, "650 nm": 49}, "permittivity_at_633_nm": {"ε1": 2.1, "ε2": 15}, "interband_ε2": {"0.5 eV": 23, "0.75 eV": 17, "1 eV": 20, "1.25 eV": 18, "1.5 eV": 17, "2 eV": 14, "3 eV": 12, "5 eV": 5.8}, "colour_CIELAB": {"L*": 74, "a*": 0, "b*": 0, "C*": 0}, "sunlight_absorbed_by_an_opaque_piece_percent": 46, "daylight_through_a_10_nm_film_percent": 30, "width_of_hyperbolic_range_eV": 0.0, "absorption_of_a_small_sphere_in_water_um2_per_um3": {"400 to 700 nm": 17, "700 to 1350 nm": 6.7}, "mean_interband_ε2_from_800_to_2500_nm": 19}, "structure": {"cell": {"a": 4.309, "c": 3.246}, "sites": [["Rh", "2e", 0, 0.5, 0.5], ["In", "1a", 0, 0, 0], ["Ga", "1c", 0.5, 0.5, 0]], "relaxed_in": "r²SCAN", "starting_structure": "a calculated one from the Alexandria database"}, "ground_state": {"method": "r²SCAN", "program": "dft", "energy_above_hull_meV_per_atom": 69, "magnetic_order": "none"}, "notes_on_the_results": {"notes": ["The free electrons' plasma energy is 4.89 eV (4.5 across c and 5.7 along c). The plasmon is given for light polarised along c, where the crystal conducts best. That polarisation's ε₁ first rises through zero at 2.07 eV, but with an ε₂ of 10 that is too damped to count as a plasmon. The lowest zero that is sharp, or has little loss, is the plasmon at 17.16 eV.", "Up to 8 eV, the mean ε₂ of the transitions between bands has local peaks of 11 at 5.7 eV and 11 at 6.8 eV. For light polarised along c, the ε₂ of the transitions between bands is already over 1 at 0.3 eV, the lowest energy that is looked at, so no onset is given. A clear window, in which it stays under 1 just above the plasmon, is looked for only where the plasmon lies under 5 eV.", "At 633 nm, by axis, ε is 4.6 + 17i across c and −2.7 + 10i along c. Depending on the polarisation, it reflects 47% across c and 49% along c, a contrast of 2 points.", "Between 0.5 and 5 eV, a small sphere of it in water absorbs with its most prominent peak at 4.04 eV, where its cross-section for each volume is 48 μm² per μm³ and ε is 0.21 + 7.0i for the polarisation that absorbs most. The sphere's plasmon needs ε₁ near −3.5 and a small ε₂.", "From 0.94 eV to 2.07 eV, ε₁ is negative for one polarisation and positive for another, and that is the widest of several such stretches. But to count as hyperbolic it has to be larger in size than ε₂ in both, and no such range is 0.05 eV wide. Within that stretch it comes nearest at 1.84 eV, where ε is 4.7 + 17i across c and −5.2 + 11i along c.", "The remaining notes are on the crystal's structure and ground state.", "Another structure of this formula, one from Alexandria in space group P4/mmm too but with its atoms arranged differently, lies 60 meV per atom below the crystal."]}, "run_times": {"this_property": ["r²SCAN single point with independent-particle optics (4 atoms, 900 k-points, 225-point k-mesh for the optics, 62 bands, k·p interpolation between the k-points): 41 s on 4 vCPUs (Intel Xeon)."]}}